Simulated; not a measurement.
{"subject": "4H-SiC with Ga on 0.781% of the Si sites (3.8×10²⁰ cm⁻³)", "series": ["Dopants on 0.781% of the Si sites of 4H-SiC (3.8×10²⁰ cm⁻³)", "Ga on Si in 4H-SiC"], "host": {"name": "4H-SiC", "space_group": "P6_3mc", "conventional_vectors_ang": {"a": [1.539, -2.665, 0.0], "b": [-3.078, 0.0, 0.0], "c": [0.0, 0.0, -10.077]}, "about": "Its lattice was relaxed beforehand in our DFT code, with r²SCAN.", "conduction_edge_at": "M", "valence_edge_at": "Γ"}, "cell": {"about": "One neutral dopant in a periodic cell with the undoped lattice, so the dopants form an ordered array, all of them substitutional, with no pairs, clusters or compensating defects. It doesn't show whether so much can be dissolved, or how much of it would be active in a real sample. In particular, one neutral dopant can't form a negative DX centre by taking another's electron.", "formula": "Si127C128Ga", "nearest_dopants_apart_ang": 12.3, "vectors_ang": [[12.311, 0.0, 0.0], [-6.156, 10.662, 0.0], [0.0, 0.0, 20.154]]}, "structure": {"method": "r²SCAN in VASP 6.6.1 (our patched build), on a k-mesh of 3×3×3, through Γ, with our own optimiser. PBEsol first relaxed 12 starts with no symmetry in a cell of 72 atoms: the dopant on each of the 2 distinct sites, and on the best one or two, with its neighbours moved out or in, with a bond broken in either of two ways, and shaken. r²SCAN then relaxed the lowest few there, each with the symmetry that it nearly had, and the best once more with no symmetry and a bond stretched. The lowest, and up to three others that might be lower at this concentration, were then relaxed in this cell. A form with less symmetry is taken only if it's lower by about 0.03 eV. In r²SCAN, a dopant whose valence differs from the replaced atom's began with a moment, and unless one is given lost it, or was lower without it. A hybrid's own relaxation, which wasn't run, might trap a carrier that this leaves free.", "site": "Si 2b, beside 4 C (hexagonal)", "point_group": "3m", "keeps_the_site's_symmetry": true, "dopant's_move_ang": 0.01, "bonds_ang": ["C 1.990", "C 2.002", "C 2.002", "C 2.002"], "the_replaced_atom's_bonds_ang": ["C 1.886", "C 1.886", "C 1.886", "C 1.895"], "atoms_near_the_dopant_ang": ["Ga 0.000 0.000 0.000", "C 0.000 0.000 1.990", "C 1.629 0.941 -0.685", "C -1.629 0.941 -0.685", "C 0.000 -1.881 -0.685", "Si -1.549 2.664 -0.017", "Si 1.533 -2.673 -0.017", "Si 3.081 0.009 -0.017", "Si 1.549 2.664 -0.017", "Si -3.081 0.009 -0.017", "Si -1.533 -2.673 -0.017", "Si 1.533 0.885 2.524", "Si -1.533 0.885 2.524", "Si 0.000 -1.770 2.524", "Si 1.550 0.895 -2.533", "Si -1.550 0.895 -2.533", "Si 0.000 -1.789 -2.533", "C -1.540 2.663 1.881", "C 1.537 -2.665 1.881", "C 3.076 0.002 1.881", "C 1.540 2.663 1.881", "C -3.076 0.002 1.881", "C -1.537 -2.665 1.881", "C 0.000 3.553 -0.645", "C 3.077 -1.776 -0.645", "C -3.077 -1.776 -0.645", "C 1.539 -0.888 -3.160", "C 0.000 1.777 -3.160", "C -1.539 -0.888 -3.160"], "other_forms": [{"energy_over_it_eV": 0.05, "site": "Si 2a, beside 4 C (quasi-cubic)", "point_group": "3m", "keeps_the_site's_symmetry": true, "dopant's_move_ang": 0.02, "bonds_ang": ["C 1.986", "C 2.002", "C 2.002", "C 2.002"]}], "notes": ["Another site or form lies close, and the other methods might prefer it."]}, "lattice_strain": {"method": "r²SCAN in VASP 6.6.1 (our patched build): the doped cell's stress, less the undoped cell's and corrected for the plane waves' cutoff and the forces left on its atoms, over the host's stiffness. This is the strain that would free the cell, to first order, averaged over the dopant's orientations. It includes the free carriers' own effect. The bands below are at the undoped lattice, and the gap's further change is the undoped host's under this strain, in r²SCAN.", "known_error": "Against measured lattices, for 17 dopants in Si, Ge, diamond, GaAs, GaSb and two oxides, the median error in the strain over the dopants' density was 0.25 Å³, or 9%, with every sign right, which passed our check. In those oxides, Nb's in SrTiO₃ was 1% too large, and Sn's in In₂O₃ 37% too small. It has no layered host.", "mean_linear_strain_percent": 0.054, "by_axis_percent": {"across c": 0.039, "along c": 0.083}, "linear_strain_over_the_dopants'_density_ang3": 1.42, "gap's_further_change_eV": -0.003}, "bands": {"method": "Each method is a self-consistent run in VASP 6.6.1 (our patched build) on the structure above, with a Gaussian smearing of 0.08 eV and no spin–orbit coupling. Our own script unfolds its orbitals by projecting them on the host's Bloch states. A doped cell's band edge is where most of the weight of the host's edge state has gone, so the dopant's own states may lie in the gap beyond it. Where the dopant splits degenerate states, an edge or valley is the mean of those that fold onto one k-point of the cell. Changes are from the same cell with no dopant, and an edge's own shift is against the mean potential at the cores of the host's atoms beyond the dopant's neighbours. A share on an atom is that of the weight within all the atoms' spheres. Carriers count as free where over half of their orbital (or 35%, if that gives a whole number of them) lies on the host's few states nearest the edge, or nearly all on its nearest dozen, and the edge itself holds some. Two filled orbitals that share one such state evenly count as one. The plane waves reach 430 eV, with the PAW files C_GW, Ga_d_GW and Si_GW. The undoped host's Fermi surface for that many carriers comes from fine k-meshes of its primitive cell, in the same method, at 0 K, and gives the rigid bands' values. The unfolded band's shift and slope at 2 pairs of k-points then give the values with the dopant, and those with the same carriers in a uniform background in its place. Those points lie away from the array's Bragg planes, on HSE06's surface for the nearest of 0.5, 1, 2 or 3 carriers in the cell. An ordered array also slows an orbital just by mixing in the host's states that it folds nearby, as a random alloy wouldn't. So the slope is divided by that which the same mixture of up to 14 of the nearest would have in the rigid bands. The Fermi level and the edges keep the array's repulsion between those states, except among nearly level ones, whose mean is taken. The optical mass is ne²/ε₀ωp², with ωp unscreened, so a measured plasma edge lies lower by about √ε∞. It has no enhancement by phonons. None of these functionals has the carriers' dynamical screening, which narrows a real doped crystal's gap, and only the hybrid has part of their exchange. The array folds host states near the valence edge onto each other, and the dopant's self-consistent potential mixes them. The scattering potential is the root-mean-square matrix element between those that first become nearly level, about 0.06 eV from the edge and 0.31 Å⁻¹ apart, times the cell's volume. Where a second band is nearly level at the same wavevector, the mean includes the element with it too, which may be zero by symmetry. In the Born approximation the rate of scattering between them goes as its square. It isn't a mobility, and says nothing of scattering between other states. It's left out where the dopant mixes them strongly with further levels.", "known_error": "The masses missed our check against measured plasma energies: for 10 pairs of host and dopant, HSE06's median error was 32%, and the meta-GGAs' 19 to 34%. In HSE06, Mo in In₂O₃ got no mass, and counts as a miss. P in Ge was within 1%, Sn in In₂O₃ about 10% too light, C in GaAs 45% too heavy, and Nb in SrTiO₃ 65% too light. Two labs' masses for Al in ZnO themselves differ by a factor of 1.8. The rise of the absorption edge, or of the Fermi level over the valence edge, missed our check: for 10 donors in oxides and GaN, HSE06's was always above the measured one, by a median of 0.24 eV, or 82%, and the meta-GGAs' by 0.23 to 0.29 eV. It had the right order in 39 of the 41 pairs of one lab's samples that differ by over 0.05 eV. The gap's narrowing by carriers missed our check: for Si in β-Ga₂O₃ and Zn in GaAs, HSE06 gave only about 12% of that inferred from measurements, and the meta-GGAs about 5%. Which of a dopant's carriers are bound, and its own levels, weren't checked against measurements, and one dopant in a cell can't be a mixture of charge states. Mo on 6.25% of In₂O₃'s In sites has no free electrons here in HSE06, though measured Mo-doped films have 2 to 5×10²⁰ cm⁻³. In our tests on F in ZnO and Al in Si, a cutoff of 620 eV with finer grids moved the meta-GGAs' change of gap, Fermi level and mass by at most 1%. For Al in 54 atoms of Si, a finer k-mesh moved HSE06's by 3%, 1% and under 1%. The array's shape matters. For 147 dopants in two shapes of cell, scaled to one concentration, r²SCAN's change of gap differed by a median of 0.012 eV (28% of it), and for one in ten by over 0.04 eV, or more than its own size. Between two shapes of cell, for 120 donors and acceptors in r²SCAN, the dopant's effect on the Fermi level differed by a median of 0.006 eV (2% of its depth), and for one in ten by over 0.04 eV (9%). Its effect on the mass differed by under 4% of the mass for nine in ten.", "r²SCAN, a meta-GGA": {"k_mesh": "3×3×3, through Γ", "spin": "It was run without spin.", "outcome": "Each dopant gives 1 free hole to the host's valence band, or 3.8×10²⁰ cm⁻³.", "undoped_gap_eV": 2.605, "gap_change_eV": -0.06, "conduction_edge": {"shift_eV": 0.024, "weight_kept_percent": 98, "on_the_dopant_percent": 0.3}, "valence_edge": {"shift_eV": 0.083, "weight_kept_percent": 73, "on_the_dopant_percent": 3.6, "split_between": [{"shift_eV": -0.134, "weight_percent": 24}, {"shift_eV": 0.083, "weight_percent": 73}]}, "free_holes": {"with_the_dopant": {"fermi_level_below_the_valence_edge_eV": 0.069, "fermi_level_below_the_conduction_edge_eV": 2.614, "optical_mass_in_electron_masses": 1.21, "unscreened_plasma_energy_eV": 0.655}, "undoped_in_a_uniform_background": {"gap_change_eV": 0.01, "fermi_level_below_the_valence_edge_eV": 0.085, "optical_mass_in_electron_masses": 1.18, "unscreened_plasma_energy_eV": 0.664}, "undoped_with_rigid_bands": {"fermi_level_below_the_valence_edge_eV": 0.085, "optical_mass_in_electron_masses": 1.18, "optical_mass_by_axis": {"across c": 1.17, "along c": 1.21}, "unscreened_plasma_energy_eV": 0.664, "states_at_the_fermi_level_per_eV_cm3": 6.7e+21}, "rigid_bands'_change_with_spin_orbit_coupling": {"fermi_level's_depth_eV": 0.004, "optical_mass_percent": 1}}, "band_at_the_fermi_surface": {"slope_over_the_undoped_band's": 0.97, "at_each_pair_of_k_points": [0.98, 0.97], "with_only_the_seven_nearest_put_down_to_the_array": 0.97, "with_the_array's_own_slowing": 0.68, "weight_kept_percent": 59, "on_the_dopant_percent": 4.4, "mostly_in_its_shell": "p", "on_the_replaced_atom_when_undoped_percent": 0.2}, "notes": ["The mass with the dopant is rough, and may change much with the cell, since the band keeps only 59% of its weight at the sampled k-points."]}, "TASK, a meta-GGA made for band gaps": {"k_mesh": "3×3×3, through Γ", "spin": "It was run without spin.", "outcome": "Each dopant gives 1 free hole to the host's valence band, or 3.8×10²⁰ cm⁻³.", "undoped_gap_eV": 2.955, "gap_change_eV": -0.061, "conduction_edge": {"shift_eV": 0.024, "weight_kept_percent": 99, "on_the_dopant_percent": 0.3}, "valence_edge": {"shift_eV": 0.086, "weight_kept_percent": 74, "on_the_dopant_percent": 3.4, "split_between": [{"shift_eV": -0.143, "weight_percent": 23}, {"shift_eV": 0.086, "weight_percent": 74}]}, "free_holes": {"with_the_dopant": {"fermi_level_below_the_valence_edge_eV": 0.07, "fermi_level_below_the_conduction_edge_eV": 2.963, "optical_mass_in_electron_masses": 1.16, "unscreened_plasma_energy_eV": 0.67}, "undoped_in_a_uniform_background": {"gap_change_eV": 0.01, "fermi_level_below_the_valence_edge_eV": 0.087, "optical_mass_in_electron_masses": 1.13, "unscreened_plasma_energy_eV": 0.679}, "undoped_with_rigid_bands": {"fermi_level_below_the_valence_edge_eV": 0.087, "optical_mass_in_electron_masses": 1.13, "optical_mass_by_axis": {"across c": 1.13, "along c": 1.12}, "unscreened_plasma_energy_eV": 0.679, "states_at_the_fermi_level_per_eV_cm3": 6.5e+21}}, "band_at_the_fermi_surface": {"slope_over_the_undoped_band's": 0.97, "at_each_pair_of_k_points": [0.97, 0.97], "with_only_the_seven_nearest_put_down_to_the_array": 0.97, "with_the_array's_own_slowing": 0.69, "weight_kept_percent": 60, "on_the_dopant_percent": 4.1, "mostly_in_its_shell": "p", "on_the_replaced_atom_when_undoped_percent": 0.2}, "notes": ["The mass with the dopant is rough, and may change much with the cell, since the band keeps only 60% of its weight at the sampled k-points."]}, "LAK, a meta-GGA made for gaps and bonding": {"k_mesh": "3×3×3, through Γ", "spin": "It was run without spin.", "outcome": "The dopant mixes so strongly with the host's valence band that its holes are neither clearly free nor clearly bound, so they are given no number, Fermi level or mass.", "undoped_gap_eV": 3.008, "conduction_edge": {"shift_eV": 0.023, "weight_kept_percent": 99, "on_the_dopant_percent": 0.3}, "valence_edge": {"note": "It isn't well defined, since the dopant spreads its weight over levels that lie well apart.", "split_between": [{"shift_eV": -0.131, "weight_percent": 26}, {"shift_eV": 0.09, "weight_percent": 71}]}, "valence_band_at_the_level_that_one_hole_for_each_dopant_would_reach": {"slope_over_the_undoped_band's": 0.96, "at_each_pair_of_k_points": [0.97, 0.96], "with_only_the_seven_nearest_put_down_to_the_array": 0.96, "with_the_array's_own_slowing": 0.65, "weight_kept_percent": 57, "on_the_dopant_percent": 4.8, "mostly_in_its_shell": "p", "on_the_replaced_atom_when_undoped_percent": 0.2}}, "no_result": {"HSE06": "It wasn't run in this cell."}}, "run_times": ["PBEsol relaxation of a doped cell in VASP, 12 runs (72 atoms): 132 to 309 s each on 8 vCPUs (AMD EPYC, Intel Xeon).", "r²SCAN relaxation of a doped cell in VASP, 5 runs (72 to 256 atoms): 552 to 8,742 s each on 32 vCPUs (AMD EPYC).", "r²SCAN bands of the doped cell in VASP (256 atoms): 4,152 s on 32 vCPUs (AMD EPYC).", "r²SCAN bands of the undoped cell in VASP (256 atoms): 3,751 s on 32 vCPUs (AMD EPYC).", "r²SCAN bands of the undoped cell with carriers in a uniform background in VASP (256 atoms): 3,068 s on 32 vCPUs (AMD EPYC).", "TASK bands of the doped cell in VASP (256 atoms): 3,325 s on 32 vCPUs (AMD EPYC).", "TASK bands of the undoped cell in VASP (256 atoms): 2,462 s on 32 vCPUs (AMD EPYC).", "TASK bands of the undoped cell with carriers in a uniform background in VASP (256 atoms): 2,646 s on 32 vCPUs (AMD EPYC).", "LAK bands of the doped cell in VASP (256 atoms): 3,223 s on 32 vCPUs (Intel Xeon).", "LAK bands of the undoped cell in VASP (256 atoms): 3,031 s on 32 vCPUs (AMD EPYC).", "LAK bands of the undoped cell with carriers in a uniform background in VASP (256 atoms): 3,905 s on 32 vCPUs (Intel Xeon).", "r²SCAN stress of the doped cell in VASP (256 atoms): 5,590 s on 32 vCPUs (AMD EPYC).", "r²SCAN stress of the undoped cell in VASP (256 atoms): 3,316 s on 32 vCPUs (AMD EPYC)."]}